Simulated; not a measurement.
{"subject": "A step of wet etching: the Al–N bond of AlF₂(H₂O)–NHAl(OH)₂(H₂O), attacked in water by HCl, with 3 further water molecules", "context": "The cluster is a free molecule that stands for one site of AlN, with no lattice to hold it. A metal starts with at most four neighbours here, fewer than it has in many solids, and so may react far more easily than its film. Its levels include its uptake of water, which is taken to be fast, so they aren't like for like with a nonmetal's. It can take up only the case's own few waters, which it shares with any second metal, so it may still have too few. The etchant is met in hydrochloric acid and the SC-2 clean. Clusters and etchants are crossed systematically, so this needn't be a workable etch, and one step's rate isn't a film's etch rate.", "cluster_smiles": "[OH][Al]([OH])(<-[OH2])[NH:2][Al:1](<-[OH2])([F])[F]", "etchant_smiles": "[ClH:3]", "numbered_atoms": "1 is the centre, 2 leaves it, and 3 or an atom like it attacks. Protons on N, O, S and halogens are free to move, so the names are of the starting forms.", "total_charge": 0, "method": {"search": "A learned potential (OrbMol-v2), with a correction for the solvent that we fitted to DFT, searched at random for the complexes, intermediates and saddles, with protons passing directly or by way of the other molecules. It kept only paths on which the named etchant breaks the named bond, though a water may bind the centre too, and which leave the cluster's other bonds whole. So an attack by another of the molecules, on another bond or on a capping group may be faster. It also left out structures with a further bridge to a metal, which can be much lower. Most of that search ran on a quicker network that we taught to copy the potential, which then refined the lowest. A second search tried more of the waters on each metal, and other ways of sharing them and their protons, at the minima and saddles of the likelier paths, and a third did so again at those that then seemed to decide the barrier. DFT converged those that seemed clearly lower, and ωB97M-V chose among them. B3LYP-D4 binds each of a metal's ligands about 10 kJ/mol more weakly than ωB97M-V. That, and its liking for H₃O⁺, were then allowed for in choosing those forms, the paths and the side wells. All structures are closed shells, so no path by way of radicals, or of the solid's own electrons and holes, was searched.", "structures_and_vibrations": "B3LYP-D4 in PySCF, in a C-PCM continuum of water with SMD's radii (but at least 2 Å for metals), then converged the lowest candidates, followed each saddle downhill to both its ends by relaxations in short steps, and gave the vibrations, by differences of its forces. Its basis is def2-SVP on H to F, and def2-TZVP on heavier atoms without the main groups' f functions, with diffuse functions on N, chalcogens and halogens. Every structure, vibration and energy here is from DFT or beyond. ", "energies": "Final energies are single points by PySCF, in the def2-TZVPD basis with density fitting, in SMD's continuum of water at 25 °C, with SMD18's radii for Br and I and at least 2 Å for each metal. Elements past Kr have def2's scalar-relativistic core potentials, and there is no other relativity, no spin–orbit coupling and no counterpoise correction. The second continuum is C-PCM, with 1.2 times the van der Waals radii (1.32 Å for H, and at least 2.4 Å for metals) and no surface tensions. The values in a vacuum are on the same structures. There most ions with two or more negative charges don't bind their last electrons, which only the basis holds in. CCSD(T) is a composite estimate of its basis limit in a vacuum, with ωB97M-V's solvation energy added: Hartree–Fock in quadruple zeta, MP2's correlation extrapolated from triple and quadruple zeta (both by PySCF), and Psi4's DLPNO-CCSD(T) less its local MP2 in triple zeta, with its normal cut-offs, but for a tight one on pairs and looser ones on triples. The bases are jun-cc-pV(n+d)Z for H, B to F and Al to Cl, cc-pwCVnZ for the d block, and aug-cc-pwCVnZ less its highest diffuse shell for the heavier p block, with core potentials from Cu on. The d block's outer cores and the heavier p block's d shells are correlated, and other cores are frozen. On 14 small reactions of ours, the local approximation was 0.014 eV (0.6% of their mean size) from canonical CCSD(T) on average, and at most 0.04 eV (3%), and bound every complex a little too weakly.", "charges_and_bond_orders": "Charges, Wiberg's bond orders (both in intrinsic atomic orbitals) and frontier levels are ωB97M-V's in SMD. Atoms are numbered by their lines in that point's own structure, and angles are in degrees.", "free_energies": "A free energy adds to each method's energy the zero-point and thermal terms of a rigid rotor and harmonic oscillator, with Grimme's free-rotor entropy for soft modes, at 1 mol/L. Each state is the lowest arrangement that was found for it, with no symmetry number or entropy of conformers, so values are for one bond. Changes of conformer and of hydrogen bonds, the moves of protons away from an intermediate's centre or within the reactants' and products' complexes, and a metal's uptake of water are all taken to be fast.", "barriers_and_rates": "The barrier is the largest rise in free energy along the path, from the separate reactants, their complex, or any intermediate that is reached before that rise's top. B3LYP-D4, with estimated thermal terms, judges which minima off the path are so reached. But where such a minimum seemed deep enough to raise the barrier, and its way in lay within about 30 kJ/mol of that top, ωB97M-V at 25 °C settles it for all methods. Every method's barrier is along the path that is lowest by ωB97M-V, which needn't be its own lowest. Rates are Eyring's, with no tunnelling or recrossing. The continuum is that of pure water at 25 °C at every temperature, which is a rough stand-in for a hot or concentrated bath, and its own entropy is counted in the energy. Bringing molecules together costs a gas's entropy here, so a barrier from the separate reactants probably grows too fast with temperature, by roughly 15 kJ/mol in 100 K, and these rates give no reliable activation energy."}, "known_errors": "These calculations missed their check against measurements, in every method. On 31 measured rates of molecules in water, ωB97M-V's barriers are 13 kJ/mol (17%) off on average, which is over a hundredfold in rate. It orders 49 of 53 clearly different pairs of molecules' rates rightly, but its differences are about as far off as the measured ones are large. Against 19 etch rates of Si, Ge and their compounds, each taken as one site's barrier, it's 27 kJ/mol (30%) off, and orders only 16 of 21 clear pairs rightly, so it doesn't predict selectivities. Its 22 activation energies are 30 kJ/mol (51%) too low on average. No molecule tested an oxidation, fluoride's attack on Si, or any bond of Si or Ge but Si–O, and nothing tested HfO₂, ZrO₂, a low-k film or any III–V compound but AlN. For metals, ωB97M-V's barriers are 15 kJ/mol (29%) too low on average for eight exchanges on dissolved Al and Ga. Against nine etch rates of metals' oxides they are 44 (54%) too low, and order only 8 of 14 clear pairs rightly. In our own tests, three new searches in place of the one, with an earlier and less thorough way of following them up, moved 102 barriers by 4 kJ/mol (6%) on average, 13 of them by over 10, and by at most 26. Converging and vibrating the structures again in a triple-zeta basis on every atom moved 21 smaller cases' barriers by 1.2 kJ/mol (1.4%) on average, and by at most 4. The forces leave out the grid's response. Adding it, on a finer grid, moved 34 structures' free energies by 0.3 kJ/mol on average (0.4% of a typical barrier), and by at most 3.", "separate_reactants": {"about": "The zero of every level is the cluster alone at 1 mol/L, and the etchant together with its waters at 1 mol/L, each in the continuum. That leaves out the coming together of Cl⁻ and H₃O⁺ from a dilute bath, whose free energy is +22 kJ/mol by ωB97M-V at 1 mol/L, from three waters round each. The cluster's form has NH₂(Al)(Al) and OH(Al) in place of the named form's NH(Al)(Al) and OH₂(Al), since none was found that is clearly lower by ωB97M-V. Its metal has taken up no more water there, so the other levels include any that it then binds.", "cluster": {"centre": "Al6", "centre's_charge": 1.65, "centre's_neighbours": [{"atoms": "Al6–N5", "group": "NH₂(Al), which leaves", "length_ang": 1.907, "bond_order": 0.46, "charge": -1.07, "hydrogen_bonds_accepted": 0}, {"atoms": "Al6–O7", "group": "OH", "length_ang": 1.76, "bond_order": 0.56, "charge": -0.92, "hydrogen_bonds_accepted": 1, "angle_from_the_leaving_atom": 104}, {"atoms": "Al6–F8", "group": "F", "length_ang": 1.698, "bond_order": 0.57, "charge": -0.66, "hydrogen_bonds_accepted": 0, "angle_from_the_leaving_atom": 111}, {"atoms": "Al6–F9", "group": "F", "length_ang": 1.699, "bond_order": 0.56, "charge": -0.66, "hydrogen_bonds_accepted": 0, "angle_from_the_leaving_atom": 107}], "highest_filled_eV": -11.165, "lowest_empty_eV": 0.431}, "etchant_with_its_waters": {"molecules": "Cl⁻ + H₃O⁺ + 2 H₂O", "highest_filled_eV": -9.665}}, "mechanism": "binding first: the metal takes a new group, beside its waters or in place of one, and the bond breaks afterwards", "lowest_path_found": [{"point": "the reactants' complex", "molecules": "Al₂H₁₂NO₆F₂⁺ + Cl⁻ + H₂O", "free_energy_at_25_C_kJ_per_mol": {"ωB97M-V": -45.4, "PBE0-D3(BJ)": -31.9, "r²SCAN-D4": -40.0, "LC-ωPBE-D3(BJ)": -38.8, "ωB97M-V in C-PCM": -56.0}, "energy_without_thermal_terms_by_ωB97M-V_kJ_per_mol": -119.0, "centre": "Al6", "centre's_charge": 1.62, "centre's_neighbours": [{"atoms": "Al6–N5", "group": "NH₂(Al), which leaves", "length_ang": 1.88, "bond_order": 0.5, "charge": -1.05, "hydrogen_bonds_accepted": 0}, {"atoms": "Al6–O7", "group": "OH", "length_ang": 1.752, "bond_order": 0.58, "charge": -0.94, "hydrogen_bonds_accepted": 1, "angle_from_the_leaving_atom": 103}, {"atoms": "Al6–F8", "group": "F", "length_ang": 1.724, "bond_order": 0.51, "charge": -0.64, "hydrogen_bonds_accepted": 1, "angle_from_the_leaving_atom": 105}, {"atoms": "Al6–F9", "group": "F", "length_ang": 1.698, "bond_order": 0.58, "charge": -0.65, "hydrogen_bonds_accepted": 0, "angle_from_the_leaving_atom": 114}]}, {"point": "saddle 1", "what": "Between the two ends of its descents, Al6–Cl10 forms and H19 moves from O3 to O7.", "unstable_mode_per_cm": "726i", "that_mode_mostly_changes": ["O3–H19", "O7–H19"], "free_energy_at_25_C_kJ_per_mol": {"ωB97M-V": -10.1, "PBE0-D3(BJ)": 9.7, "r²SCAN-D4": -4.7, "LC-ωPBE-D3(BJ)": -6.9, "ωB97M-V in C-PCM": -19.1}, "energy_without_thermal_terms_by_ωB97M-V_kJ_per_mol": -76.4, "centre": "Al6", "centre's_charge": 1.43, "centre's_neighbours": [{"atoms": "Al6–N5", "group": "NH₂(Al), which leaves", "length_ang": 1.928, "bond_order": 0.45, "charge": -1.04, "hydrogen_bonds_accepted": 0}, {"atoms": "Al6–O7", "group": "OH₂", "length_ang": 1.892, "bond_order": 0.41, "charge": -0.82, "hydrogen_bonds_accepted": 0, "angle_from_the_leaving_atom": 87}, {"atoms": "Al6–F8", "group": "F", "length_ang": 1.728, "bond_order": 0.52, "charge": -0.67, "hydrogen_bonds_accepted": 0, "angle_from_the_leaving_atom": 105}, {"atoms": "Al6–F9", "group": "F", "length_ang": 1.733, "bond_order": 0.52, "charge": -0.68, "hydrogen_bonds_accepted": 0, "angle_from_the_leaving_atom": 150}, {"atoms": "Al6–Cl10", "group": "Cl", "length_ang": 2.545, "bond_order": 0.44, "charge": -0.58, "hydrogen_bonds_accepted": 2, "angle_from_the_leaving_atom": 84}], "other_changing_bonds": [{"atoms": "O3–H19", "length_ang": 1.233, "bond_order": 0.4}, {"atoms": "O7–H19", "length_ang": 1.195, "bond_order": 0.43}]}, {"point": "intermediate 1", "what": "an intermediate with the bond whole, and a new group other than water on the metal", "molecules": "Al₂H₁₂NO₆ClF₂ + H₂O", "free_energy_at_25_C_kJ_per_mol": {"ωB97M-V": -33.1, "PBE0-D3(BJ)": -12.1, "r²SCAN-D4": -25.8, "LC-ωPBE-D3(BJ)": -26.3, "ωB97M-V in C-PCM": -40.6}, "energy_without_thermal_terms_by_ωB97M-V_kJ_per_mol": -116.0, "centre": "Al6", "centre's_charge": 1.36, "centre's_neighbours": [{"atoms": "Al6–N5", "group": "NH₂(Al), which leaves", "length_ang": 1.988, "bond_order": 0.41, "charge": -1.03, "hydrogen_bonds_accepted": 0}, {"atoms": "Al6–O1", "group": "OH₂", "length_ang": 2.028, "bond_order": 0.31, "charge": -0.69, "hydrogen_bonds_accepted": 0, "angle_from_the_leaving_atom": 179}, {"atoms": "Al6–O7", "group": "OH₂", "length_ang": 1.981, "bond_order": 0.33, "charge": -0.73, "hydrogen_bonds_accepted": 0, "angle_from_the_leaving_atom": 96}, {"atoms": "Al6–F8", "group": "F", "length_ang": 1.79, "bond_order": 0.43, "charge": -0.66, "hydrogen_bonds_accepted": 1, "angle_from_the_leaving_atom": 93}, {"atoms": "Al6–F9", "group": "F", "length_ang": 1.8, "bond_order": 0.41, "charge": -0.65, "hydrogen_bonds_accepted": 1, "angle_from_the_leaving_atom": 91}, {"atoms": "Al6–Cl10", "group": "Cl", "length_ang": 2.351, "bond_order": 0.6, "charge": -0.59, "hydrogen_bonds_accepted": 0, "angle_from_the_leaving_atom": 94}]}, {"point": "saddle 2", "what": "Between the two ends of its descents, Al6–N5 breaks.", "unstable_mode_per_cm": "93i", "that_mode_mostly_changes": ["N5–Al6"], "free_energy_at_25_C_kJ_per_mol": {"ωB97M-V": 28.0, "PBE0-D3(BJ)": 31.6, "r²SCAN-D4": 29.7, "LC-ωPBE-D3(BJ)": 33.8, "ωB97M-V in C-PCM": 13.1}, "energy_without_thermal_terms_by_ωB97M-V_kJ_per_mol": -34.8, "centre": "Al6", "centre's_charge": 1.44, "centre's_neighbours": [{"atoms": "Al6–N5", "group": "NH₂(Al), which leaves", "length_ang": 2.978, "bond_order": 0.11, "charge": -1.07, "hydrogen_bonds_accepted": 0}, {"atoms": "Al6–O7", "group": "OH", "length_ang": 1.761, "bond_order": 0.56, "charge": -0.92, "hydrogen_bonds_accepted": 1, "angle_from_the_leaving_atom": 78}, {"atoms": "Al6–F8", "group": "F", "length_ang": 1.699, "bond_order": 0.54, "charge": -0.66, "hydrogen_bonds_accepted": 0, "angle_from_the_leaving_atom": 76}, {"atoms": "Al6–F9", "group": "F", "length_ang": 1.723, "bond_order": 0.49, "charge": -0.63, "hydrogen_bonds_accepted": 1, "angle_from_the_leaving_atom": 76}, {"atoms": "Al6–Cl10", "group": "Cl", "length_ang": 2.209, "bond_order": 0.74, "charge": -0.52, "hydrogen_bonds_accepted": 0, "angle_from_the_leaving_atom": 178}]}, {"point": "the products' complex", "molecules": "AlH₆O₃ClF₂ + AlH₈NO₄", "free_energy_at_25_C_kJ_per_mol": {"ωB97M-V": -82.6, "PBE0-D3(BJ)": -62.0, "r²SCAN-D4": -80.0, "LC-ωPBE-D3(BJ)": -75.9, "ωB97M-V in C-PCM": -96.4}, "energy_without_thermal_terms_by_ωB97M-V_kJ_per_mol": -161.6, "centre": "Al6", "centre's_charge": 1.4, "centre's_neighbours": [{"atoms": "Al6–N5", "group": "NH₃(Al), which leaves", "length_ang": 5.815, "bond_order": 0, "charge": -0.8, "hydrogen_bonds_accepted": 0}, {"atoms": "Al6–O1", "group": "OH₂", "length_ang": 1.947, "bond_order": 0.35, "charge": -0.74, "hydrogen_bonds_accepted": 0}, {"atoms": "Al6–O3", "group": "OH₂", "length_ang": 2.001, "bond_order": 0.31, "charge": -0.69, "hydrogen_bonds_accepted": 0}, {"atoms": "Al6–F8", "group": "F", "length_ang": 1.789, "bond_order": 0.42, "charge": -0.64, "hydrogen_bonds_accepted": 1}, {"atoms": "Al6–F9", "group": "F", "length_ang": 1.752, "bond_order": 0.48, "charge": -0.7, "hydrogen_bonds_accepted": 0}, {"atoms": "Al6–Cl10", "group": "Cl", "length_ang": 2.373, "bond_order": 0.57, "charge": -0.61, "hydrogen_bonds_accepted": 0}, {"atoms": "Al6–O12", "group": "OH₂", "length_ang": 1.926, "bond_order": 0.37, "charge": -0.73, "hydrogen_bonds_accepted": 0}]}], "barrier": {"at_25_C_kJ_per_mol": {"ωB97M-V": 73.4, "PBE0-D3(BJ)": 63.5, "r²SCAN-D4": 69.7, "LC-ωPBE-D3(BJ)": 72.7, "ωB97M-V in C-PCM": 69.1}, "range_over_the_methods_kJ_per_mol": 9.9, "that_range_as_percent_of_ωB97M-V's_barrier": 13, "by_ωB97M-V_it_runs": "from the reactants' complex to saddle 2", "its_parts_by_ωB97M-V_kJ_per_mol": {"energy_in_a_vacuum": 87.5, "the_continuum": -3.4, "zero_point_energy": -9.5, "thermal_enthalpy": -0.1, "minus_T_times_entropy": -1.2}, "the_same_rise_by_the_structures'_B3LYP-D4_kJ_per_mol": 56.8}, "rates": [{"celsius": 25, "barrier_by_ωB97M-V_kJ_per_mol": 73.4, "log10_of_the_rate_per_second_with_1_mol_per_L_of_etchant_with_its_parts_together": {"ωB97M-V": -0.1, "PBE0-D3(BJ)": 1.7, "r²SCAN-D4": 0.6, "LC-ωPBE-D3(BJ)": 0.1, "ωB97M-V in C-PCM": 0.7}}, {"celsius": 80, "barrier_by_ωB97M-V_kJ_per_mol": 73.4, "log10_of_the_rate_per_second_with_1_mol_per_L_of_etchant_with_its_parts_together": {"ωB97M-V": 2.0, "PBE0-D3(BJ)": 3.5, "r²SCAN-D4": 2.6, "LC-ωPBE-D3(BJ)": 2.1, "ωB97M-V in C-PCM": 2.6}}], "net_reaction": {"about": "That bond's reaction with the neutral reagent, between separate molecules in the continuum with no explicit water, each at 1 mol/L but for water, which is pure. The form of [OH][Al]([OH])(<-[OH2])[NH][Al](<-[OH2])([F])[F] that is used has NH₂(Al)(Al) and OH(Al) in place of the named form's NH(Al)(Al) and OH₂(Al), since none was found that is clearly lower by ωB97M-V. The form of [NH2][Al]([OH])([OH])<-[OH2] that is used has NH₃(Al) and OH(Al) in place of the named form's NH₂(Al) and OH₂(Al), since none was found that is clearly lower by ωB97M-V. Against eight measured equilibria, ωB97M-V's net reactions are 28 kJ/mol (109%) too favourable for the four in which HF replaces a borate's OH, and 6 (47%) off on average for the rest.", "smiles": "Cl + [OH][Al]([OH])(<-[OH2])[NH][Al](<-[OH2])([F])[F] >> [NH2][Al]([OH])([OH])<-[OH2] + [OH2]->[Al]([F])([F])[Cl]", "free_energy_at_25_C_kJ_per_mol": {"ωB97M-V": -60.8, "PBE0-D3(BJ)": -57.0, "r²SCAN-D4": -58.2, "LC-ωPBE-D3(BJ)": -57.3, "CCSD(T)": -65.0, "ωB97M-V in C-PCM": -48.9}, "energy_without_thermal_terms_by_ωB97M-V_kJ_per_mol": -55.6}, "starts_in_the_search": 11648, "series": ["MF₂(H₂O)–NHM(OH)₂(H₂O), in which what changes is the element M", "AlF₂(H₂O)–NHAl(OH)₂(H₂O) with each etchant"], "structures_ang": {"the separate cluster": ["O -0.014 -1.773 -0.159", "Al 1.081 -0.529 0.663", "O 1.493 -1.250 2.181", "O 2.445 -0.096 -0.315", "N -0.180 0.907 0.766", "Al -1.293 1.266 -0.740", "O -1.619 -0.323 -1.424", "F -2.704 2.082 -0.268", "F -0.389 2.235 -1.804", "H 0.355 -2.558 -0.596", "H 2.250 -0.906 2.674", "H -0.792 0.728 1.573", "H -2.516 -0.592 -1.665", "H 0.332 1.763 1.015", "H -0.744 -1.342 -0.761", "H 2.294 0.387 -1.139"], "the reactants' complex": ["O 1.890 -0.555 -0.647", "Al -0.058 -0.580 -0.509", "O -1.989 -0.641 -0.128", "O 0.062 -2.150 0.717", "N -0.242 1.165 -1.470", "Al -1.440 2.493 -0.888", "O -2.977 1.655 -0.840", "F -0.904 2.894 0.701", "F -1.429 3.903 -1.833", "Cl 0.890 -1.266 3.539", "O 0.203 0.468 1.126", "O -0.120 -1.676 -1.929", "O 3.310 -0.873 1.548", "H 2.248 -1.167 -1.310", "H -0.969 -1.734 -2.385", "H 0.577 -2.895 0.368", "H 0.341 -2.029 1.663", "H 0.701 1.564 -1.532", "H -2.457 -1.421 -0.465", "H -2.530 0.174 -0.383", "H -0.471 0.914 -2.438", "H -0.172 1.368 1.232", "H 0.361 0.064 2.017", "H -3.744 2.041 -0.394", "H 2.449 -0.660 0.185", "H 2.650 -0.978 2.273", "H 3.819 -0.080 1.781"], "saddle 1": ["O 0.942 -2.587 -0.343", "Al 0.524 -0.877 -0.692", "O -1.048 -1.162 -1.701", "O -0.643 -0.621 0.904", "N 0.291 1.033 -1.133", "Al -1.125 1.841 -0.105", "O -2.327 0.804 -1.133", "F -1.330 3.417 -0.784", "F -2.165 1.850 1.281", "Cl 0.746 2.501 1.489", "O 1.767 -1.040 -2.238", "O 2.015 -0.220 0.497", "O 0.249 -0.046 3.308", "H 0.481 -2.976 0.411", "H -1.491 -2.012 -1.569", "H -0.321 -0.515 1.849", "H 2.370 -1.802 -2.224", "H 1.152 1.577 -1.059", "H -1.812 -0.227 -1.452", "H -3.189 0.627 -0.730", "H 0.025 1.103 -2.120", "H 2.286 -0.277 -2.540", "H -1.492 -1.088 0.929", "H 2.299 -0.833 1.194", "H 1.837 0.645 0.937", "H -0.454 0.000 3.976", "H 0.413 0.885 3.046"], "intermediate 1": ["O -1.558 -1.228 2.923", "Al 1.290 0.086 -1.268", "O 2.099 -0.119 -2.814", "O 2.054 -1.692 -0.685", "N -0.452 -0.609 -0.888", "Al -1.017 -0.910 0.994", "O 0.128 0.499 1.788", "F -2.307 0.328 0.908", "F 0.369 -2.028 1.252", "Cl -2.499 -2.654 0.461", "O -1.552 2.588 -0.268", "O 0.471 1.820 -1.752", "O 2.084 0.846 0.152", "H -0.825 -1.340 3.551", "H 1.945 0.563 -3.480", "H 2.041 -2.408 -1.341", "H 1.519 -2.005 0.094", "H -0.529 -1.529 -1.333", "H -1.184 -0.053 -1.338", "H 2.835 0.359 0.519", "H 1.083 2.566 -1.856", "H -2.284 2.950 -0.789", "H -1.910 1.773 0.163", "H -2.126 -2.010 3.029", "H -0.300 2.154 -1.191", "H 0.957 0.713 1.233", "H -0.330 1.340 1.938"], "saddle 2": ["O 0.077 0.993 0.910", "Al -0.472 0.831 -0.821", "O 0.731 1.563 -1.852", "O -0.353 -0.941 -1.279", "N -2.241 1.114 -0.681", "Al -3.074 -0.924 1.325", "O -1.873 0.011 2.211", "F -4.520 -0.129 0.920", "F -2.431 -1.861 0.029", "Cl -3.722 -2.482 2.749", "O 1.962 -2.048 -1.336", "O 3.092 0.417 -1.224", "O 2.564 0.422 1.452", "H -0.619 0.595 1.550", "H 0.790 2.529 -1.877", "H -1.055 -1.486 -0.844", "H 0.541 -1.441 -1.280", "H -2.877 0.877 -1.441", "H -2.600 1.946 -0.217", "H -1.726 -0.238 3.134", "H 2.294 0.923 -1.541", "H 2.165 -2.533 -0.520", "H 2.519 -1.228 -1.301", "H 1.023 0.772 1.191", "H 3.852 0.736 -1.733", "H 2.928 0.461 0.533", "H 3.024 1.119 1.944"], "the products' complex": ["O -1.140 -0.660 1.445", "Al 1.801 -0.364 -0.901", "O -3.748 -0.914 1.025", "O 1.277 -0.964 0.712", "N 3.373 0.698 -0.129", "Al -2.404 0.468 0.486", "O 0.940 1.118 -1.451", "F -2.010 -0.470 -0.985", "F -3.728 1.334 -0.268", "Cl -2.676 1.618 2.545", "O 0.266 -1.377 -1.694", "O -1.059 1.757 -0.001", "O 2.952 -1.268 -1.900", "H -1.091 -0.441 2.388", "H -3.512 -1.545 1.725", "H -0.731 2.316 0.720", "H -0.641 -1.053 -1.422", "H 4.063 0.090 0.325", "H -0.250 1.492 -0.587", "H 3.096 1.394 0.570", "H 3.883 1.207 -0.857", "H 0.273 -2.333 -1.528", "H 1.828 -0.748 1.477", "H -0.162 -0.777 1.120", "H -4.642 -0.595 1.231", "H 1.460 1.928 -1.529", "H 2.582 -1.911 -2.518"]}, "run_times": ["search by a learned potential (OrbMol-v2) plus a model of solvation (27 atoms): 1,017 s on 32 vCPUs (AMD EPYC).", "convergence of saddles, with the descents to their ends, by B3LYP-D4 in C-PCM water, in PySCF, 3 runs (27 atoms): 572 to 913 s each on 16 vCPUs (AMD EPYC).", "relaxation of the lowest candidates by B3LYP-D4 in C-PCM water, in PySCF, 6 runs (27 atoms): 263 to 503 s each on 16 vCPUs (AMD EPYC, Intel Xeon).", "search by a learned potential (OrbMol-v2) plus a model of solvation, 11 runs (11 to 27 atoms): 48 to 1,249 s each on 16 vCPUs (AMD EPYC, Intel Xeon).", "vibrations by B3LYP-D4 in C-PCM water, in PySCF, 6 runs (27 atoms): 531 to 948 s each on 32 vCPUs (AMD EPYC, Intel Xeon).", "def2-TZVPD single points in PySCF, in four functionals in SMD water, and in ωB97M-V also in C-PCM and a vacuum, 9 runs (27 atoms): 488 to 1,067 s each on 8 vCPUs (AMD EPYC).", "relaxation of the lowest candidates by B3LYP-D4 in C-PCM water, in PySCF (16 atoms): 170 s on 8 vCPUs (AMD EPYC).", "vibrations by B3LYP-D4 in C-PCM water, in PySCF (16 atoms): 253 s on 16 vCPUs (Intel Xeon).", "relaxation of the lowest candidates by B3LYP-D4 in C-PCM water, in PySCF, 4 runs (2 to 11 atoms): 16 to 324 s each on 4 vCPUs (AMD EPYC).", "vibrations by B3LYP-D4 in C-PCM water, in PySCF, 4 runs (2 to 11 atoms): 7 to 170 s each on 4 vCPUs (AMD EPYC, Intel Xeon).", "search by a learned potential (OrbMol-v2) plus a model of solvation, 2 runs (2 to 7 atoms): 9 to 132 s each on 4 vCPUs (AMD EPYC).", "def2-TZVPD single points in PySCF, in four functionals in SMD water, and in ωB97M-V also in C-PCM and a vacuum, 5 runs (2 to 16 atoms): 9 to 322 s each on 4 vCPUs (AMD EPYC, Intel Xeon)."]}